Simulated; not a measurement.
{"formula": "MgMn3Pd4", "space_group": "Fmmm", "property": "relaxed structure and formation energy", "method": {"name": "r²SCAN", "program": "dft", "known_error": "On magnetic metals in our tests, it missed measured formation enthalpies by 0.08 eV per atom and volumes by 2% on average. Its competing phases and elements may have used any of our builds. Put on one zero, their energies agreed within 0.13 meV per atom in nine of ten, but about one magnetic run in fifty ended in another state."}, "notes": ["A learned potential took the relaxation's first steps, and DFT finished it. No distortion of lower symmetry was looked for, except any that an order of spins or orbitals brings, so the crystal may be unstable against one.", "The hull is built from a list of measured and predicted phases of these elements, in the same method. Most of those were relaxed by a learned potential and then loosely by DFT, which in a few left the potential's cell as it was.", "In our tests the cohesive energies of 22 transition metals missed by 0.4 eV per atom on average, and a compound carries its elements' errors in proportion.", "The states at the Fermi level are averaged over about 0.1 eV.", "A label such as Mn1 counts that element's sites, in the structure's order.", "The formation energy is relative to hcp Mg, antiferromagnetic δ-Mn (lower in r²SCAN than its usual form) and fcc Pd (ferromagnetic in r²SCAN, unlike the real metal; the moments lower that metal by about 10 meV per Pd atom).", "Our list of phases has no other structure of this formula, so none was compared.", "r²SCAN can give a metal moments that are too large, or that the real one lacks, and can choose the wrong order.", "r²SCAN's large moments on Mn made several metals' volumes over 5% too large in our tests."], "structure": {"cell": {"a": 5.828, "b": 7.078, "c": 11.622}, "sites": [["Mg", "4a", 0, 0, 0], ["Mn", "4b", 0, 0, 0.5], ["Mn", "8i", 0, 0, 0.2534], ["Pd", "16j", 0.25, 0.25, 0.1263]], "relaxed_in": "r²SCAN", "before_relaxation": {"source": "a calculated one from the Alexandria database", "space_group": "I4/mmm", "cell": {"a": 4.236, "c": 13.649}, "sites": [["Mg", "2a", 0, 0, 0], ["Mn", "2b", 0, 0, 0.5], ["Mn", "4e", 0, 0, 0.2503], ["Pd", "8g", 0, 0.5, 0.127]]}}, "values": {"formation_energy_eV_per_atom": -0.566, "energy_above_hull_meV_per_atom": 21, "cohesive_energy_eV_per_atom": 4.04, "band_gap_eV": 0.0, "states_at_fermi_level_per_eV_per_atom": 0.17, "unenhanced_sommerfeld_coefficient_mJ_per_K2_per_mol_of_atoms": 0.4, "density_g_per_cm3": 8.52, "volume_Å3_per_atom": 14.98, "magnetic_order": "antiferromagnetic", "kind_of_order_is_decided_in_this_method": true, "net_moment_μB_per_formula_unit": 0.0, "dimensions_of_bonding": 3, "is_polar": false, "nearest_neighbours_Å": {"Mn–Pd": 2.69, "Mg–Pd": 2.72}, "neighbours": {"Mg": "8 Pd at 2.72 Å and 4 Mn (2 at 2.91 and 2 at 2.95 Å) [cuboctahedron]", "Mn1": "8 Pd at 2.72 Å, 2 Mn at 2.87 Å and 2 Mg at 2.91 Å [cuboctahedron]", "Mn2": "8 Pd (4 at 2.69 and 4 at 2.73 Å), 3 Mn (1 at 2.87 and 2 at 2.92 Å) and 1 Mg at 2.95 Å [cuboctahedron]", "Pd": "6 Mn (2 at 2.69, 2 at 2.72 and 2 at 2.73 Å), 2 Mg at 2.72 Å and 4 Pd (1 at 2.88, 2 at 2.91 and 1 at 2.93 Å) [cuboctahedron]"}, "lowest_mixture_of_other_formulas": [{"formula": "MnPd", "space_group": "P4/mmm", "share_of_atoms": 0.75, "formation_energy_eV_per_atom": -0.544, "structure_is_from": "the Materials Project"}, {"formula": "MgPd", "space_group": "Pm-3m", "share_of_atoms": 0.25, "formation_energy_eV_per_atom": -0.717, "structure_is_from": "the Materials Project"}], "energy_above_that_mixture_meV_per_atom": 21}, "notes_on_the_results": {"notes": ["The crystal's relaxation began in space group I4/mmm with 8 atoms in the primitive cell, and didn't keep that symmetry.", "Its electrons could fill whole bands, but these overlap the next by at least 1.08 eV."]}, "run_times": {"relaxation_and_ground_state": ["The learned potential PET-OMat, first guess at the structure, which DFT may not use (8 atoms): 11 s on 4 vCPUs (AMD EPYC).", "r²SCAN single point, 18 runs (spin-polarised): from 7 s (8 atoms, 72 k-points) to 24 s (16 atoms, 48 k-points) on 4 vCPUs (AMD EPYC), summing to 4.4 min.", "r²SCAN single point, 12 runs (16 atoms, spin-polarised): from 11 s (144 k-points, light settings) to 23 s (360 k-points) on 16 vCPUs (AMD EPYC), summing to 3.0 min.", "r²SCAN relaxation, 9 runs (spin-polarised): from 13 s (8 atoms, 400 k-points, 6 steps) to 73 s (16 atoms, 160 k-points, 10 steps) on 16 vCPUs (AMD EPYC), summing to 5.0 min.", "r²SCAN single point with band energies (16 atoms, 360 k-points, bands at 172 k-points, spin-polarised): 51 s on 16 vCPUs (AMD EPYC).", "Together these used 2.7 vCPU-hours."]}}